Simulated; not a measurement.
{"material": "amorphous Ge₃₃In₁₁Te₅₆", "nominal_atomic_percent": {"Ge": 33.0, "In": 11.0, "Te": 56.0}, "how_its_cells_were_made": "A learned potential (a NEP) cooled 6 melts of about 100 atoms (starting temperature 1200 K) at 0.7 to 6.3 K/ps, under 0.3 GPa, and another, PET-MAD, annealed them. VASP, in r²SCAN+rVV10 without spin, then relaxed each glass's atoms and volume at 0 K. The melts were cooled under a load, which was chosen to bring six trial glasses near their measured densities. So fast a quench leaves more disorder than a real glass has, and the composition may really crystallise or unmix.", "cell": "Number 5 of 6. One cell's values scatter about the glass's.", "atoms_in_the_cell": {"Ge": 32, "In": 10, "Te": 55}, "structure": {"method": "A learned potential's quench, last relaxed in r²SCAN+rVV10 by our DFT code.", "cubic_cell_side_angstrom": 14.654, "positions_angstrom": {"Ge": [[8.96, 8.87, 2.66], [2.47, 12.97, 2.3], [12.78, 12.22, 13.66], [5.38, 3.26, 1.74], [11.97, 13.38, 2.64], [2.62, 10.11, 12.73], [5.34, 5.55, 8.08], [4.98, 14.12, 0.1], [2.16, 2.51, 0.09], [10.57, 8.6, 10.04], [11.43, 7.0, 0.95], [13.61, 1.0, 0.58], [12.04, 14.29, 5.84], [1.01, 4.46, 5.51], [13.98, 9.87, 10.73], [3.44, 10.0, 8.89], [4.49, 1.86, 14.53], [6.41, 11.02, 1.63], [6.96, 3.0, 5.47], [2.45, 8.84, 1.37], [10.07, 1.86, 9.11], [14.54, 10.76, 4.0], [2.87, 12.1, 7.61], [8.74, 4.15, 0.83], [10.71, 10.6, 14.07], [8.26, 6.65, 5.77], [3.55, 3.57, 3.62], [13.91, 8.27, 4.55], [13.64, 6.21, 14.6], [0.78, 12.0, 6.12], [8.81, 0.25, 10.6], [0.35, 2.67, 8.79]], "In": [[12.16, 12.88, 9.48], [12.14, 5.87, 6.8], [4.86, 13.19, 11.31], [6.04, 9.89, 5.91], [7.68, 11.48, 9.21], [4.05, 1.75, 7.61], [2.78, 4.49, 11.57], [6.33, 4.74, 12.43], [9.12, 4.6, 8.91], [13.42, 3.1, 12.23]], "Te": [[13.42, 3.19, 6.64], [8.51, 11.56, 3.24], [12.16, 8.65, 12.32], [8.12, 1.31, 12.88], [0.26, 6.93, 6.62], [11.57, 14.59, 13.61], [14.09, 13.95, 7.46], [4.66, 1.42, 4.9], [5.02, 12.5, 6.24], [6.72, 14.14, 9.23], [2.79, 14.24, 9.21], [5.98, 8.88, 3.25], [0.54, 9.41, 14.39], [0.66, 1.1, 13.06], [12.45, 1.34, 10.14], [4.0, 8.3, 7.04], [11.58, 6.07, 9.58], [14.2, 12.88, 1.27], [2.55, 4.14, 7.76], [9.91, 14.52, 7.28], [1.5, 14.03, 4.61], [8.99, 4.01, 11.85], [9.62, 7.09, 13.64], [2.62, 10.51, 3.42], [4.74, 2.31, 11.95], [1.34, 2.18, 2.48], [8.09, 9.24, 14.6], [7.63, 7.0, 8.49], [10.07, 5.55, 2.72], [8.64, 10.24, 6.97], [11.38, 8.07, 5.14], [4.72, 6.4, 10.84], [14.42, 12.4, 11.46], [1.64, 8.6, 10.24], [7.03, 13.23, 13.42], [5.22, 13.36, 2.57], [11.74, 11.91, 4.8], [7.69, 2.29, 2.59], [2.23, 5.04, 14.25], [2.99, 12.9, 13.58], [6.26, 5.48, 0.58], [9.83, 13.07, 1.13], [0.17, 4.83, 10.51], [12.49, 10.05, 8.55], [12.16, 1.13, 3.71], [5.4, 10.37, 10.71], [5.89, 5.44, 5.02], [9.79, 12.43, 11.12], [14.34, 6.21, 2.75], [4.36, 8.78, 14.31], [11.69, 9.53, 1.71], [2.4, 6.7, 2.94], [9.69, 4.32, 6.04], [6.42, 2.99, 8.61], [12.22, 3.85, 14.58]]}}, "density": {"method": "The volume that VASP's r²SCAN+rVV10 gave after the learned potential's quench.", "known_error": "It was about 4% under the measured density in 32 chalcogenide glasses and films.", "g_per_cm3": 5.54}, "thermal_conductivity": {"method": "Calculated by the harmonic theory of Allen and Feldman, in r²SCAN+rVV10 without spin, by our plane-wave PAW DFT code. That relaxed the cell's atoms again at its volume, to 0.003 eV/Å, and found its force constants by perturbation theory, at 300 eV and Γ. They were interpolated to 4×4×4 wavevectors. The long-ranged forces of the Born charges are left out in this cell, where the filled and empty levels at that k-point, which may be a defect's, lie within 0.5 eV, and the levels there are smeared by 0.05 eV. A mode's diffusivity sums its couplings to the others by the heat flux, and we gave that sum's delta function a Gaussian's standard deviation of 0.32 meV, which is four spacings of the lower half of the modes. The modes have Bose–Einstein statistics, and the structure is frozen at every temperature. Anharmonicity, the long free paths of sound waves, any electrons' heat and a film's interfaces are left out.", "known_error": "It usually reads low, and it failed its check on changes. For about 35 chalcogenide glasses and films at room temperature, it gave a median of about 0.75 of the measured value, and 0.6 to 1.15 for eight in ten. Most bulk selenides read about 0.7, as did Ge₂Sb₂Te₅, the best-measured film, while one laboratory's films and two Te-rich glasses mostly read high. It followed the changes among bulk Ge–Ga–Se glasses, but among like tellurides it did worse than assuming none. Other temperatures are unchecked, and many such glasses soften or crystallise below 600 K.", "at_300_k_w_per_m_k": 0.142, "along_x_y_and_z_at_300_k_w_per_m_k": [0.163, 0.122, 0.141], "by_temperature_w_per_m_k": {"100 K": 0.133, "150 K": 0.138, "200 K": 0.141, "250 K": 0.142, "300 K": 0.142, "400 K": 0.143, "500 K": 0.143, "600 K": 0.143}}, "notes_on_the_results": {"remarks": ["5 of the 6 melts showed Bragg peaks at first, and ended amorphous only when cooled again, faster."]}, "run_times": ["r²SCAN+rVV10 relaxation, perturbation theory and Allen–Feldman sums in our DFT code (97 atoms): 918 s on 16 vCPUs (AMD EPYC)."]}